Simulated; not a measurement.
{"formula": "La2Pd6Ge", "space_group": "C2/m", "property": "orbital make-up of the electronic states", "method": {"name": "r²SCAN, with Löwdin's projections of the states", "program": "our DFT code", "known_error": "In our tests on 61 crystals, our DFT code and VASP agreed within 0.05 eV on a centre and 1 point on a share nine times in ten, but another choice of orbitals often changes a share by 10 to 60% of itself, and typically moves a centre by 0.1 eV, or by 0.3 for an early metal's d and 0.7 for a metal's p."}, "notes": ["Our DFT code projects the states on free atoms' orbitals, made orthogonal by Löwdin's method, and our own script averages over energy, so counts and shares are approximate.", "A shell's centre is the mean energy of the middle 80% of its filled states, over all its element's atoms, and its marks are the means around their 10% and 90% points. Its count includes its share of the bonds, so a formally empty shell has one too.", "Energies are from the Fermi level, and states are counted down to −12 eV, or −17 for La 5d, Ge 4s and Ge 4p. A shell may have gaps between its marks, so its centre is a mean and needn't be a level. Weight in a distant band can pull a mark far out, and the centre too.", "Densities of states are of both spins, and are converged to about 5%, except beside narrow peaks and in dips. Those at the Fermi level are averaged over about 0.1 eV, so beside a steep edge they take in its tail.", "The rest of the states lies in shells that aren't named, such as most elements' outer s, or in no orbital, as between the atoms. Most metals' empty p shells aren't projected on, so their neighbours' counts and shares take in part of that weight.", "The d shell of La is wide enough to take in part of the neighbours' states, so its weight in the filled states and at the Fermi level can be too high.", "The f shell of La is empty in the free atom, so its count is mixed in from other states, and its weight in the filled states and at the Fermi level depends much on the projection."], "structure": {"cell": {"a": 9.948, "b": 5.709, "c": 6.214, "beta": 104.01}, "sites": [["La", "4i", 0.3628, 0, 0.1763], ["Pd", "4i", 0.1199, 0, 0.6915], ["Pd", "8j", 0.1374, 0.2554, 0.3124], ["Ge", "2a", 0, 0, 0]], "relaxed_in": "r²SCAN", "starting_structure": "a calculated one from the Alexandria database"}, "values": {"filled_shells": {"La 5d": {"electrons_per_atom": 2.0, "centre_eV": -2.97, "lower_mark_eV": -5.3, "upper_mark_eV": -0.5}, "La 4f": {"electrons_per_atom": 0.2, "centre_eV": -2.56, "lower_mark_eV": -4.4, "upper_mark_eV": -0.5}, "Pd 4d": {"electrons_per_atom": 9.3, "centre_eV": -3.19, "lower_mark_eV": -4.7, "upper_mark_eV": -1.7}, "Ge 4s": {"electrons_per_atom": 1.4, "centre_eV": -9.44, "lower_mark_eV": -10.0, "upper_mark_eV": -3.5}, "Ge 4p": {"electrons_per_atom": 2.7, "centre_eV": -3.69, "lower_mark_eV": -5.6, "upper_mark_eV": -0.5}}, "states_at_the_fermi_level_per_eV_per_atom": 0.55, "mean_states_per_eV_per_atom_in_ranges_from_the_fermi_level": {"−1.5 to 0 eV": 0.46, "−0.3 to 0 eV": 0.49, "0 to 0.3 eV": 0.64, "0 to 1.5 eV": 0.49}, "shares_at_the_fermi_level_percent": {"Pd 4d": 35, "La 5d": 22, "Ge 4p": 18, "La 4f": 3, "Ge 4s": 2, "the rest": 20}, "states_at_the_fermi_level_per_eV_per_atom_of_its_element": {"La 5d": 0.55, "La 4f": 0.073, "Pd 4d": 0.29, "Ge 4s": 0.08, "Ge 4p": 0.9}}, "ground_state": {"method": "r²SCAN", "program": "our DFT code", "energy_above_hull_meV_per_atom": 40, "magnetic_order": "none"}, "notes_on_the_results": {"notes": ["Within 1.5 eV of the Fermi level the density of states, per eV and atom and averaged over about 0.1 eV, is highest (0.94) at the lower end of that range. Within 1.5 eV of the Fermi level it is lowest (0.23) at −0.65 eV.", "The remaining notes are on the crystal's structure and ground state.", "Another structure of this formula, one built by analogy with a form of La₂Pd₆Be, in space group R-3m, lies 37 meV per atom below the crystal."]}, "run_times": {"this_property": ["Our DFT code, r²SCAN single point with density of states (9 atoms, 384 k-points, 2,156-point k-mesh for the density of states): 35 s on 16 vCPUs (AMD EPYC)."]}}